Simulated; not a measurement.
{"formula": "C16H12F4N2", "space_group": "P2_1/c", "property": "orbital make-up of the electronic states", "method": {"name": "r²SCAN+rVV10, with Löwdin's projections of the states", "program": "our DFT code", "known_error": "In our tests on 61 crystals, our DFT code and VASP agreed within 0.05 eV on a centre and 1 point on a share nine times in ten, but another choice of orbitals often changes a share by 10 to 60% of itself, and typically moves a centre by 0.1 eV, or by 0.3 for an early metal's d and 0.7 for a metal's p."}, "notes": ["Our DFT code projects the states on free atoms' orbitals, made orthogonal by Löwdin's method, and our own script averages over energy, so counts and shares are approximate.", "A shell's centre is the mean energy of the middle 80% of its filled states, over all its element's atoms, and its marks are the means around their 10% and 90% points. Its count includes its share of the bonds, so a formally empty shell has one too.", "What a shell has below the lowest energy that is counted, as in the 2s bands of N, O and F, is left out, so its count can be short.", "Energies are from the valence-band top, and states are counted down to −12 eV. A shell may have gaps between its marks, so its centre is a mean and needn't be a level. Weight in a distant band can pull a mark far out, and the centre too.", "The shares of the highest filled and the lowest empty state are means over any states that are degenerate with them. Those within 0.3 eV can differ, since a flatter band nearby can outweigh that state.", "The rest of the states lies in shells that aren't named, such as most elements' outer s, or in no orbital, as between the atoms.", "The remaining notes are on the crystal's structure and ground state.", "In a crystal of molecules, the gap in r²SCAN+rVV10 was typically 35 to 45% narrower than by G₀W₀ in our tests."], "structure": {"cell": {"a": 7.047, "b": 10.424, "c": 10.005, "beta": 118.28}, "sites": [["C", "4e", 0.1096, 0.0237, 0.0609], ["C", "4e", 0.1947, 0.0422, 0.3133], ["C", "4e", 0.2232, 0.6235, 0.0094], ["C", "4e", 0.2429, 0.0014, 0.4656], ["C", "4e", 0.2613, 0.6556, 0.154], ["C", "4e", 0.3088, 0.0928, 0.5815], ["C", "4e", 0.3224, 0.559, 0.2623], ["C", "4e", 0.3464, 0.0669, 0.7272], ["H", "4e", 0.1112, 0.1287, 0.0646], ["H", "4e", 0.189, 0.1465, 0.297], ["H", "4e", 0.2316, 0.5072, 0.5293], ["H", "4e", 0.2384, 0.7539, 0.1799], ["H", "4e", 0.3521, 0.5834, 0.3758], ["H", "4e", 0.3962, 0.1435, 0.8102], ["N", "4e", 0.1597, 0.5344, 0.705], ["F", "4e", 0.1608, 0.7178, 0.9056], ["F", "4e", 0.3402, 0.2136, 0.5481]], "relaxed_in": "r²SCAN+rVV10", "starting_structure": "a measured one from the Crystallography Open Database"}, "values": {"filled_shells": {"C 2p": {"electrons_per_atom": 2.7, "centre_eV": -4.78, "lower_mark_eV": -9.4, "upper_mark_eV": -0.6}, "H 1s": {"electrons_per_atom": 0.7, "centre_eV": -5.28, "lower_mark_eV": -9.5, "upper_mark_eV": -1.5}, "N 2p": {"electrons_per_atom": 3.6, "centre_eV": -2.66, "lower_mark_eV": -7.9, "upper_mark_eV": -0.1}, "F 2p": {"electrons_per_atom": 5.3, "centre_eV": -5.67, "lower_mark_eV": -9.1, "upper_mark_eV": -2.9}}, "shares_within_0.3_eV_of_the_valence_band_top_percent": {"C 2p": 47, "N 2p": 34, "H 1s": 8, "F 2p": 5, "the rest": 6}, "shares_within_0.3_eV_of_the_conduction_band_bottom_percent": {"C 2p": 67, "N 2p": 25, "F 2p": 2, "H 1s": 2, "the rest": 4}, "shares_of_the_highest_filled_state_percent": {"C 2p": 63, "N 2p": 27, "H 1s": 5, "F 2p": 4, "the rest": 2}, "shares_of_the_lowest_empty_state_percent": {"C 2p": 70, "N 2p": 22, "F 2p": 3, "H 1s": 2, "the rest": 3}}, "ground_state": {"method": "r²SCAN+rVV10", "program": "our DFT code", "energy_above_hull_meV_per_atom": 349, "magnetic_order": "none"}, "notes_on_the_results": {"notes": ["The remaining notes are on the crystal's structure and ground state.", "Its volume ends 6% smaller than in the measured structure from which it began. The calculation leaves out thermal and zero-point expansion."]}, "run_times": {"this_property": ["Our DFT code, r²SCAN+rVV10 single point with density of states (68 atoms, 36 k-points, 336-point k-mesh for the density of states): 2.1 min on 16 vCPUs (AMD EPYC)."]}}